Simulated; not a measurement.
{"formula": "SrIrGe3", "space_group": "I4mm", "property": "orbital make-up of the electronic states", "method": {"name": "r²SCAN, with Löwdin's projections of the states", "program": "our DFT code", "known_error": "In our tests on 61 crystals, our DFT code and VASP agreed within 0.05 eV on a centre and 1 point on a share nine times in ten, but another choice of orbitals often changes a share by 10 to 60% of itself, and typically moves a centre by 0.1 eV, or by 0.3 for an early metal's d and 0.7 for a metal's p."}, "notes": ["Our DFT code projects the states on free atoms' orbitals, made orthogonal by Löwdin's method, and our own script averages over energy, so counts and shares are approximate.", "A shell's centre is the mean energy of the middle 80% of its filled states, over all its element's atoms, and its marks are the means around their 10% and 90% points. Its count includes its share of the bonds, so a formally empty shell has one too.", "Energies are from the Fermi level, and states are counted down to −12 eV, or −17 for Ge 4s and Ge 4p. A shell may have gaps between its marks, so its centre is a mean and needn't be a level. Weight in a distant band can pull a mark far out, and the centre too.", "Densities of states are of both spins, and are converged to about 5%, except beside narrow peaks and in dips. Those at the Fermi level are averaged over about 0.1 eV, so beside a steep edge they take in its tail.", "The rest of the states lies in shells that aren't named, such as most elements' outer s, or in no orbital, as between the atoms. Most metals' empty p shells aren't projected on, so their neighbours' counts and shares take in part of that weight.", "The empty d shell of Sr is projected on for the shares, and not for the counts.", "The d shell of Sr is wide enough to take in part of the neighbours' states, so its weight at the Fermi level can be too high.", "These states are calculated without spin–orbit coupling, which would split Ir 5d."], "values": {"filled_shells": {"Ir 5d": {"electrons_per_atom": 8.2, "centre_eV": -3.05, "lower_mark_eV": -5.2, "upper_mark_eV": -1.2}, "Ge 4s": {"electrons_per_atom": 1.5, "centre_eV": -8.45, "lower_mark_eV": -11.2, "upper_mark_eV": -2.8}, "Ge 4p": {"electrons_per_atom": 2.8, "centre_eV": -3.3, "lower_mark_eV": -7.8, "upper_mark_eV": -0.7}}, "states_at_the_fermi_level_per_eV_per_atom": 0.32, "mean_states_per_eV_per_atom_in_ranges_from_the_fermi_level": {"−1.5 to 0 eV": 0.49, "−0.3 to 0 eV": 0.33, "0 to 0.3 eV": 0.32, "0 to 1.5 eV": 0.29}, "shares_at_the_fermi_level_percent": {"Ge 4p": 48, "Ir 5d": 24, "Sr 4d": 13, "Ge 4s": 8, "the rest": 7}, "states_at_the_fermi_level_per_eV_per_atom_of_its_element": {"Sr 4d": 0.2, "Ir 5d": 0.39, "Ge 4s": 0.043, "Ge 4p": 0.26}}, "structure": {"cell": {"a": 4.48, "c": 10.095}, "sites": [["Sr", "2a", 0, 0, 0], ["Ir", "2a", 0, 0, 0.3499], ["Ge", "2a", 0, 0, 0.5879], ["Ge", "4b", 0, 0.5, 0.2462]], "relaxed_in": "r²SCAN", "starting_structure": "a calculated one from the Materials Project"}, "ground_state": {"method": "r²SCAN", "program": "our DFT code", "energy_above_hull_meV_per_atom": 0, "magnetic_order": "none"}, "notes_on_the_results": {"notes": ["Within 1.5 eV of the Fermi level the density of states, per eV and atom and averaged over about 0.1 eV, is highest (0.61) at −0.85 eV. Within 1.5 eV of the Fermi level it is lowest (0.17) at the upper end of that range."]}, "run_times": {"this_property": ["Our DFT code, r²SCAN single point with density of states, 2 runs (5 atoms, 9×9×9 k-mesh, 16×16×16 k-mesh for the density of states): 62 to 79 s each on 4 vCPUs (Intel Xeon).", "Of these, the runs added for the analysis of the shells used 4.1 vCPU-minutes.", "Of these, the runs added for the analysis of the Fermi level used 5.3 vCPU-minutes."]}}